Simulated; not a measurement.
{"material": "amorphous Hf₆₀Y₃₀Al₁₀ oxynitride with 50% N", "nominal_atomic_percent": {"Al": 4.1, "Hf": 24.59, "N": 29.51, "O": 29.51, "Y": 12.3}, "how_its_cells_were_made": "The learned potential PET-MAD-S 1.6 cooled 6 melts of about 101 atoms (starting temperature 4400 to 4500 K) at 97 to 99 K/ps, with its pressure corrected to DFT's, to 45% of their starting temperature, and then to 300 K in a few ps. VASP, in r²SCAN+rVV10 without spin, then relaxed each glass's atoms and volume at 0 K. Springs kept the hot anions from pairing. So fast a quench leaves more disorder than a real glass has, and the composition may really crystallise or unmix.", "cell": "Number 4 of 6. One cell's values scatter about the glass's.", "atoms_in_the_cell": {"Al": 5, "Hf": 24, "N": 29, "O": 30, "Y": 12}, "structure": {"method": "A learned potential's quench, last relaxed in r²SCAN+rVV10 by our DFT code.", "cubic_cell_side_angstrom": 11.046, "positions_angstrom": {"Al": [[7.96, 2.17, 2.68], [0.43, 10.56, 9.64], [6.24, 4.86, 6.76], [4.33, 9.52, 1.4], [1.61, 2.01, 5.38]], "Hf": [[2.46, 3.37, 0.06], [1.51, 10.23, 6.83], [10.35, 7.98, 2.76], [10.92, 5.96, 0.28], [6.41, 10.36, 6.71], [8.42, 5.63, 3.82], [7.0, 10.25, 3.56], [8.06, 4.49, 0.46], [8.89, 8.67, 6.05], [1.97, 7.86, 10.11], [3.7, 10.39, 9.1], [10.57, 2.3, 0.33], [7.45, 2.34, 8.84], [3.72, 7.56, 7.44], [9.19, 3.11, 5.69], [5.99, 2.08, 5.3], [5.69, 1.34, 0.32], [1.79, 5.12, 8.31], [3.31, 1.99, 2.63], [1.37, 10.89, 1.32], [9.2, 8.08, 9.21], [6.75, 9.83, 9.59], [0.12, 2.39, 7.78], [2.3, 6.67, 2.16]], "N": [[6.83, 4.47, 8.47], [6.86, 0.78, 2.07], [8.59, 9.28, 2.57], [4.97, 3.61, 6.28], [7.97, 8.77, 10.74], [3.52, 6.68, 9.31], [3.39, 11.04, 2.07], [8.06, 9.38, 7.95], [1.82, 5.01, 1.08], [5.22, 9.41, 8.13], [9.4, 7.28, 4.56], [1.43, 2.06, 1.47], [10.84, 2.02, 5.56], [7.28, 0.65, 10.19], [5.53, 0.14, 4.94], [0.63, 7.63, 1.05], [7.66, 3.94, 2.37], [0.03, 4.54, 7.27], [10.74, 0.3, 0.06], [2.33, 6.15, 6.66], [0.69, 6.29, 9.54], [2.35, 8.94, 8.27], [5.5, 9.01, 2.75], [0.91, 6.35, 3.57], [9.12, 2.68, 7.7], [4.16, 2.98, 1.11], [1.85, 0.26, 4.99], [0.56, 0.4, 8.09], [6.38, 1.36, 7.31]], "O": [[10.9, 8.93, 9.51], [3.31, 0.3, 7.41], [5.26, 6.34, 6.48], [3.27, 8.15, 0.98], [9.02, 6.08, 10.28], [0.77, 2.96, 9.81], [10.2, 4.21, 1.18], [6.34, 5.74, 0.55], [8.99, 3.11, 10.29], [7.89, 2.12, 4.5], [2.02, 10.16, 10.56], [4.19, 1.25, 9.87], [9.57, 1.62, 2.15], [8.47, 10.58, 5.22], [3.61, 8.55, 5.52], [10.04, 4.5, 4.44], [7.72, 4.79, 5.7], [6.46, 3.16, 10.78], [5.08, 10.08, 10.93], [2.18, 3.11, 4.09], [2.16, 2.88, 6.85], [10.88, 9.36, 5.91], [4.86, 2.85, 3.71], [6.63, 6.3, 3.3], [9.11, 6.48, 1.93], [0.36, 9.9, 2.74], [3.32, 3.93, 9.3], [6.87, 8.73, 5.35], [3.9, 5.89, 3.38], [9.42, 7.06, 7.4]], "Y": [[4.06, 2.28, 7.89], [5.45, 4.54, 2.35], [0.52, 4.07, 2.94], [7.19, 7.71, 1.51], [10.48, 0.05, 4.42], [3.37, 4.69, 5.28], [3.65, 10.27, 4.3], [5.29, 7.46, 4.51], [8.71, 10.76, 0.87], [0.14, 6.29, 5.75], [5.17, 5.15, 9.83], [9.18, 5.0, 8.33]]}}, "density": {"method": "The volume that VASP's r²SCAN+rVV10 gave after the learned potential's quench.", "known_error": "It was 4% from the measured density (root mean square) in 45 oxide glasses and dense films.", "g_per_cm3": 7.85}, "thermal_conductivity": {"method": "Calculated by the harmonic theory of Allen and Feldman, in r²SCAN+rVV10 without spin, by our plane-wave PAW DFT code. That relaxed the cell's atoms again at its volume, to 0.003 eV/Å, and found its force constants by perturbation theory, at 500 eV and Γ. They were interpolated to 4×4×4 wavevectors, with the long-ranged forces of the Born charges. A mode's diffusivity sums its couplings to the others by the heat flux, and we gave that sum's delta function a Gaussian's standard deviation of 1.1 meV, which is four spacings of the lower half of the modes. The modes have Bose–Einstein statistics, and the structure is frozen at every temperature. Anharmonicity, the long free paths of sound waves, any electrons' heat and a film's interfaces are left out.", "known_error": "It usually reads low, and it failed its check on films. For about 55 bulk oxide glasses at room temperature, it gave a median 0.8 of the measured value, and 0.65 to 1.1 for eight in ten. About a quarter of those were measured as diffusivities, which we multiplied by our own heat capacities. For 19 oxide and nitride films the median was 0.8 too, but that range was 0.5 to 1.6, and it predicted the changes between one laboratory's films no better than assuming none. In–Zn and In–Ga–Zn oxides read 0.45 to 0.75, and no oxide of Hf or Zr could be checked. Other temperatures are nearly unchecked, and the cold values can be much lower still, as Si₃N₄'s was at 100 K.", "at_300_k_w_per_m_k": 0.755, "along_x_y_and_z_at_300_k_w_per_m_k": [0.741, 0.721, 0.802], "by_temperature_w_per_m_k": {"100 K": 0.382, "150 K": 0.519, "200 K": 0.624, "250 K": 0.7, "300 K": 0.755, "400 K": 0.823, "500 K": 0.861, "600 K": 0.884}}, "dielectric_response": {"method": "Perturbation theory in r²SCAN+rVV10 by our DFT code, on a shifted 2×2×2 mesh, with the ions' part from the harmonic modes at Γ. One soft mode can dominate that part in a cell.", "known_error": "These weren't themselves checked against measurements. In 356 oxide cells both constants were a median 2% above those of a method in VASP, whose static constant erred by about 25% against measured oxides. That one was 1.6 to 1.8 times too high for five of nine films with much La or Zr, and only 0.4 to 0.6 of the four highest measured constants, those of Nb₂O₅, SrTa₂O₆, LaLuO₃ and a bismuth borate.", "electronic_dielectric_constant": 5.41, "static_dielectric_constant": 21.7, "mean_born_charges_e": {"Al": 2.76, "Hf": 4.67, "N": -3.17, "O": -2.63, "Y": 3.76}}, "run_times": ["r²SCAN+rVV10 relaxation, perturbation theory with a field and Allen–Feldman sums in our DFT code (100 atoms): 768 s on 16 vCPUs (AMD EPYC)."]}